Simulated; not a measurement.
{"formula": "Li4Ba3Sb4", "space_group": "Immm", "property": "Seebeck coefficient against doping and temperature", "of": {"carriers": "holes"}, "method": {"name": "Boltzmann equation at a constant relaxation time, on HSE06's bands with spin–orbit coupling, as our own script fitted them to its levels and r²SCAN's", "program": "The DFT code and BoltzTraP2 26.3.1", "known_error": "In our tests on five undoped semimetals at 300 K, it had the wrong sign in two, and missed the measured coefficients by 8 to 79 μV/K, while it gave another, Fe₂VAl, a false gap of about 1 eV. In later tests with the DFT code on ScAs and WSi₂, whose bands overlap by over 1 eV, it had the right signs, and missed their small coefficients by up to 7 μV/K. Our only test on a doped crystal whose bands overlap by over 0.1 eV in r²SCAN was Cu₃SbSe₄, which is really a semiconductor, and there it missed measured coefficients by up to 370 μV/K. Our checks add no k-points between the lines that a note describes, so a value can occasionally be off by several times what they show, above all where many bands cross near an edge, as in a supercell."}, "notes": ["Each mass is that of one parabolic band with as many holes and the same conductivity or Seebeck coefficient. Those are of the holes alone, and count the undoped crystal's own among them.", "While one sign of carrier conducts, the coefficient depends on how the relaxation time changes with energy, and not on its length. The second set of values has scattering in proportion to the density of states, which in doped crystals missed measurements by more, nearly always falling short, and sometimes had the wrong sign.", "Doping only moves the Fermi level in the static crystal's bands, which is crude at 10²¹ per cm³. Phonon drag and polarons are left out, and whether the crystal can be so doped or so heated isn't calculated."], "caution": "Some of these results are doubtful; see the notes after them.", "structure": {"cell": {"a": 5.006, "b": 7.627, "c": 16.466}, "sites": [["Li", "8l", 0, 0.3065, 0.3246], ["Ba", "2a", 0, 0, 0], ["Ba", "4j", 0.5, 0, 0.3677], ["Sb", "4h", 0, 0.1854, 0.5], ["Sb", "4i", 0, 0, 0.2131]], "relaxed_in": "r²SCAN+rVV10", "starting_structure": "a calculated one from the Materials Project"}, "values": {"net_doping_per_cm3": [1e+18, 1e+19, 1e+20, 1e+21], "seebeck_coefficient_microvolt_per_K": {"300 K": [-5, 66, 96, 19], "600 K": [-1, 20, 120, 38], "900 K": [-5, 5, 81, 55]}, "seebeck_coefficient_with_scattering_by_density_of_states_microvolt_per_K": {"300 K": [35, 61, 43, 9], "600 K": [-24, -11, 50, 13], "900 K": [-53, -47, 4, 16]}, "seebeck_coefficient_by_axis_microvolt_per_K": {"a": {"300 K": [94, 132, 100, 24], "600 K": [100, 115, 152, 48], "900 K": [99, 107, 150, 70]}, "b": {"300 K": [-54, 24, 85, 12], "600 K": [-60, -41, 81, 21], "900 K": [-71, -64, 12, 28]}, "c": {"300 K": [248, 249, 184, 23], "600 K": [316, 308, 226, 49], "900 K": [292, 287, 236, 72]}}, "conductivity_over_relaxation_time_1e18_per_ohm_m_s": {"300 K": [1.7, 1.9, 7.8, 46], "600 K": [5.2, 5.2, 8.2, 44], "900 K": [9.3, 9.3, 11, 41]}, "conductivity_over_relaxation_time_by_axis_1e18_per_ohm_m_s": {"a": {"300 K": [1.5, 1.9, 9.1, 67], "600 K": [4.5, 4.7, 9.6, 64], "900 K": [8.1, 8.3, 12, 61]}, "b": {"300 K": [3.6, 3.6, 13, 50], "600 K": [11, 10, 13, 47], "900 K": [19, 18, 18, 43]}, "c": {"300 K": [0.095, 0.14, 1.4, 20], "600 K": [0.54, 0.62, 2.0, 19], "900 K": [1.3, 1.4, 2.6, 18]}}, "undoped_seebeck_coefficient_microvolt_per_K": {"300 K": -14, "600 K": -3, "900 K": -6}, "undoped_seebeck_coefficient_with_scattering_by_density_of_states_microvolt_per_K": {"300 K": 31, "600 K": -25, "900 K": -54}, "undoped_seebeck_coefficient_by_axis_microvolt_per_K": {"a": {"300 K": 88, "600 K": 98, "900 K": 99}, "b": {"300 K": -62, "600 K": -61, "900 K": -72}, "c": {"300 K": 248, "600 K": 317, "900 K": 293}}, "undoped_conductivity_over_relaxation_time_1e18_per_ohm_m_s": {"300 K": 1.7, "600 K": 5.2, "900 K": 9.3}, "undoped_conductivity_over_relaxation_time_by_axis_1e18_per_ohm_m_s": {"a": {"300 K": 1.5, "600 K": 4.5, "900 K": 8.1}, "b": {"300 K": 3.6, "600 K": 11, "900 K": 19}, "c": {"300 K": 0.092, "600 K": 0.54, "900 K": 1.3}}, "undoped_carriers_of_each_sign_per_cm3": {"300 K": 1e+19, "600 K": 3.4e+19, "900 K": 6.8e+19}, "fermi_level_below_the_valence_band_top_eV": {"300 K": [0.01, 0.03, 0.12, 0.39], "600 K": [0.01, 0.02, 0.09, 0.38], "900 K": [0.01, 0.01, 0.07, 0.37]}, "conductivity_mass_in_electron_masses": {"300 K": [0.31, 0.32, 0.36, 0.62], "600 K": [0.38, 0.38, 0.4, 0.65], "900 K": [0.44, 0.44, 0.46, 0.69]}, "seebeck_mass_in_electron_masses": {"300 K": [0.59, 0.61, 0.76, 0.65], "600 K": [0.73, 0.73, 0.77, 0.64], "900 K": [0.76, 0.76, 0.77, 0.64]}, "highest_power_factor_over_relaxation_time_1e10_W_per_m_K2_s": {"300 K": 7.3, "600 K": 17, "900 K": 22}, "doping_at_that_power_factor_per_cm3": {"300 K": 1e+20, "600 K": 2e+20, "900 K": 4e+20}, "seebeck_coefficient_at_that_power_factor_microvolt_per_K": {"300 K": 95, "600 K": 105, "900 K": 101}, "with_a_coefficient_of_at_least_100_microvolt_per_K": {"highest_power_factor_over_relaxation_time_1e10_W_per_m_K2_s": {"300 K": 7.2}, "doping_at_that_power_factor_per_cm3": {"300 K": 9e+19}, "seebeck_coefficient_at_that_power_factor_microvolt_per_K": {"300 K": 101}}, "gap_of_these_bands_eV": 0.02}, "ground_state": {"method": "r²SCAN+rVV10", "program": "dft", "energy_above_hull_meV_per_atom": 0, "magnetic_order": "none"}, "notes_on_the_results": {"notes": ["The bands are r²SCAN's, corrected by a fit to HSE06's own levels at 37 k-points. Near the edges the fit misses a point that is left out of it by about 4 meV, on average.", "The bands have a gap of 0.02 eV, against an overlap of 0.11 eV in r²SCAN with spin–orbit coupling. A narrow gap or an overlap can change much with the method, and these results with it. HSE06 was made self-consistent on a thin k-mesh, which can widen a narrow gap by about 0.05 eV.", "Within 0.3 eV of their top, the valence bands have maxima at the zone-boundary point k = (0, 0, 1) (one valley), at a point near k = (0, 0.36, 0) (2 valleys, 0.10 eV lower) and at Γ (one valley, 0.24 eV lower). Here k is in the reciprocal axes of the conventional cell. Valleys with a barrier of under 15 meV between them count as one. Where two bands cross, the interpolation can make the crossing look like a valley.", "The sums count the calculated bands' states within 1.2 eV of the band edges, with BoltzTraP2's limit on the Fermi function's argument (fd._FD_XMAX) set to 60. For the second set, our script finds the mean squared velocity at each energy in bins of 0.005 meV, on up to eight randomly shifted k-meshes.", "BoltzTraP2 interpolated the bands from 435 k-points that symmetry leaves distinct, and misses further points near the edges by about 2 meV. The crystal's lattice planes lie up to 8.2 Å apart, so each k-point near a band edge was put on a line of 12 across the zone, at right angles to those planes. As a check, the sums were repeated with lines of half as many, and with a Fourier series that is smoother from one line to the next, and on a coarser mesh of the interpolated bands, each time with other random shifts. That changes the given tables of Seebeck coefficients and conductivities by 1% or less, with a coefficient's size taken as at least 86 μV/K and at most 500.", "If the real crystal has a gap, even HSE06 may leave it too narrow or closed, since the structure was relaxed without one, which can move the bonds that set it.", "The undoped crystal's own electrons and holes change the coefficient by 10 μV/K or more up to 10¹⁹ per cm³ at 300 K, up to 10²⁰ at 600 K and up to 10²⁰ at 900 K, and the second set's often at heavier doping and lower temperature too. Those values, of which some even have their sign reversed, hang on the gap, and on giving electrons and holes the same relaxation time.", "The undoped values hang on the gap, and the coefficient above all on the assumption that electrons and holes have the same relaxation time. At 300 K the two sets disagree even in its sign, so the bands alone don't settle it.", "The values without an axis are for grains of all orientations side by side. It can conduct under 5% as well along c as it does at best, so the coefficient there is of little use, and a few carriers of the other sign can set it.", "The highest power factor is sought among the dopings of 10¹⁷ to 10²¹ per cm³ that give the coefficient the carriers' own sign, and leave the Fermi level within 0.5 eV of the gap. At 300 K its coefficient is under 100 μV/K in size, so the carriers' own conduction of heat would leave a poor thermoelectric.", "The remaining notes are on the crystal's structure and ground state.", "The ground state's bands, in r²SCAN+rVV10, touch or overlap only slightly, and that functional can close a real gap."]}, "run_times": {"this_property": ["r²SCAN single point, 2 runs (11 atoms): 5 s (36 k-points) and 9 s (135 k-points) on 4 vCPUs (AMD EPYC).", "r²SCAN single point (11 atoms, 320 k-points): 16 s on 16 vCPUs (Intel Xeon).", "r²SCAN single point with band energies, 2 runs (11 atoms, 135 k-points): 15 s (bands at 136 k-points) and 15 s (bands at 408 k-points) on 16 vCPUs (Intel Xeon).", "r²SCAN single point with band energies (11 atoms, 135 k-points, bands at 11 k-points): 9 s on 4 vCPUs (AMD EPYC).", "r²SCAN+SOC single point with band energies, 5 runs (11 atoms, 200 k-points): from 25 s (bands at 30 k-points) to 93 s (bands at 125 k-points) on 16 vCPUs (Intel Xeon), summing to 4.8 min.", "Gaussian-process model of a hybrid's correction to the bands, 3 runs: 1 s each on 4 vCPUs (AMD EPYC), summing to 3 s.", "HSE06+SOC single point with band energies, 2 runs (11 atoms, 15 k-points, light settings): 95 s (bands at 13 k-points) and 2.2 min (bands at 18 k-points) on 16 vCPUs (Intel Xeon).", "r²SCAN+SOC single point with band energies, 2 runs (11 atoms, 200 k-points): 65 s (bands at 81 k-points) and 4.5 min (bands at 80 k-points) on 16 vCPUs (Intel Xeon).", "BoltzTraP2, band interpolation and Boltzmann transport, 4 runs (11 atoms, 6 bands): from 7 s to 23 s (both of those: 435 irreducible k-points) on 4 vCPUs (AMD EPYC), summing to 47 s.", "BoltzTraP2, band interpolation and search for valleys (11 atoms, 6 bands, 280 irreducible k-points): 4 s on 4 vCPUs (AMD EPYC).", "Together these used 4.1 vCPU-hours."]}}